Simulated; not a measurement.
{"series": "A molecule breaks one of a surface atom's bonds (the etchant: Br₂; the proton's relay: none; the atom's end groups: H; the atom's bonds to the solid: 3; the kind of bond: an end group's)", "what_changes": "the surface and its site", "about": "These values are gathered from the members' own records, and the series may have further members that aren't given here. A pair of members is compared in the methods that have both. The methods disagree on it if two put it in opposite orders, each by more than any stated margin, and it's otherwise too close to tell if one is within that margin. Signs are counted likewise. A percentage is null where the mean size is within the margin. Agreement between methods doesn't show that they're right.", "quantities": [{"quantity": "the adsorption energy, in eV", "methods_and_checks": ["Plane-wave PAW DFT on slabs in VASP 6.6.1, with no zero-point terms. A learned potential proposed the structures, r²SCAN+rVV10 converged them, and any other method is a single point on those. Where 17 saddles from the same search were set against experiments, mostly for small molecules on silicon and metals, r²SCAN+rVV10's energy from the gas was off by 0.38 eV on average (70% of their mean size), and too low in 16. Against seven measured activation energies of eliminations from silanes, halodisilanes and germanes in the gas, r²SCAN+rVV10 with zero-point terms was off by 0.18 eV on average (8%), and missed our mark on the changes between like reactions (0.28 eV off, or about 100% of their mean size). On those molecules ωB97M-V (7%) and CCSD(T) (5%) met our marks. The highest step of one atom's removal didn't predict the measured activation energies of eight whole etches of Si and SiO₂, and missed our mark. Three of those, all by halogens or their atoms, had a stage for which no path to a stable product was found, and the other five were off by 0.8 eV on average (about 80%). These checks, and any counts of repeated searches, are from calculations in our DFT code, another code. The quickest 26 of 28 steps that were searched afresh in both codes had the same sort of outcome, though in one a search found only a part of the path. Their r²SCAN+rVV10 barriers and other energies differed by a mean 0.018 eV (under 2%), and by at most 0.05 eV but for two reaction energies (0.13 and 0.28 eV), whose searches probably found different products. The other 2 weren't compared. RPBE has no dispersion term, so can put a state that dispersion binds, as it does a large adsorbed molecule, far too high. The methods' agreement is therefore also counted without it."], "members": [{"member": "Ge(110), with one H on each top Ge atom; site 1; (*Ge)(*GeH)₂GeH; bond to H", "note": "Its own record lists a doubt.", "r²SCAN+rVV10": -0.37, "HSE06-D3(BJ)": -0.39, "rev-vdW-DF2": -0.42, "RPBE": -0.03}, {"member": "Si(110), with one H on each top Si atom; site 1; (*Si)(*SiH)₂SiH; bond to H", "note": "Its own record lists a doubt. A search for the etchant's first reaction there has a record of its own.", "r²SCAN+rVV10": -0.3, "HSE06-D3(BJ)": -0.33, "rev-vdW-DF2": -0.34, "RPBE": 0.03}], "agreement": {"margin": 0.03, "all methods but RPBE": {"on_each_member's_sign": {"agree": 2, "disagree": 0}, "on_each_pair's_order": {"agree": 1, "disagree": 0}}, "all methods": {"on_each_member's_sign": {"agree": 0, "disagree": 0, "too_close_to_tell": 2}, "on_each_pair's_order": {"agree": 1, "disagree": 0}}, "HSE06-D3(BJ) against r²SCAN+rVV10": {"on_each_member's_sign": {"agree": 2, "disagree": 0}, "on_each_pair's_order": {"agree": 1, "disagree": 0}, "mean_difference": -0.025, "mean_absolute_difference_as_percent_of_the_mean_size": 7.5, "mean_absolute_difference_in_changes_between_members_as_percent_of_their_mean_size": 14.3}, "rev-vdW-DF2 against r²SCAN+rVV10": {"on_each_member's_sign": {"agree": 2, "disagree": 0}, "on_each_pair's_order": {"agree": 1, "disagree": 0}, "mean_difference": -0.045, "mean_absolute_difference_as_percent_of_the_mean_size": 13.4, "mean_absolute_difference_in_changes_between_members_as_percent_of_their_mean_size": 14.3}, "RPBE against r²SCAN+rVV10": {"on_each_member's_sign": {"agree": 0, "disagree": 0, "too_close_to_tell": 2}, "on_each_pair's_order": {"agree": 1, "disagree": 0}, "mean_difference": 0.335, "mean_absolute_difference_as_percent_of_the_mean_size": 100.0, "mean_absolute_difference_in_changes_between_members_as_percent_of_their_mean_size": 14.3}}}, {"quantity": "the reaction energy, in eV", "methods_and_checks": ["Plane-wave PAW DFT on slabs in VASP 6.6.1, with no zero-point terms. A learned potential proposed the structures, r²SCAN+rVV10 converged them, and any other method is a single point on those. Where 17 saddles from the same search were set against experiments, mostly for small molecules on silicon and metals, r²SCAN+rVV10's energy from the gas was off by 0.38 eV on average (70% of their mean size), and too low in 16. Against seven measured activation energies of eliminations from silanes, halodisilanes and germanes in the gas, r²SCAN+rVV10 with zero-point terms was off by 0.18 eV on average (8%), and missed our mark on the changes between like reactions (0.28 eV off, or about 100% of their mean size). On those molecules ωB97M-V (7%) and CCSD(T) (5%) met our marks. The highest step of one atom's removal didn't predict the measured activation energies of eight whole etches of Si and SiO₂, and missed our mark. Three of those, all by halogens or their atoms, had a stage for which no path to a stable product was found, and the other five were off by 0.8 eV on average (about 80%). These checks, and any counts of repeated searches, are from calculations in our DFT code, another code. The quickest 26 of 28 steps that were searched afresh in both codes had the same sort of outcome, though in one a search found only a part of the path. Their r²SCAN+rVV10 barriers and other energies differed by a mean 0.018 eV (under 2%), and by at most 0.05 eV but for two reaction energies (0.13 and 0.28 eV), whose searches probably found different products. The other 2 weren't compared. RPBE has no dispersion term, so can put a state that dispersion binds, as it does a large adsorbed molecule, far too high. The methods' agreement is therefore also counted without it."], "members": [{"member": "Ge(110), with one H on each top Ge atom; site 1; (*Ge)(*GeH)₂GeH; bond to H", "note": "Its own record lists a doubt.", "r²SCAN+rVV10": -1.97, "HSE06-D3(BJ)": -2.0, "rev-vdW-DF2": -1.82, "RPBE": -1.57}, {"member": "Ge(111), with one H on each top Ge atom; site 1; (*Ge)₃GeH; bond to H", "note": "Its own record lists a doubt. A search for the etchant's first reaction there has a record of its own.", "r²SCAN+rVV10": -2.0, "HSE06-D3(BJ)": -2.02, "rev-vdW-DF2": -1.85, "RPBE": -1.67}, {"member": "Si(110), with one H on each top Si atom; site 1; (*Si)(*SiH)₂SiH; bond to H", "note": "Its own record lists a doubt. A search for the etchant's first reaction there has a record of its own.", "r²SCAN+rVV10": -1.95, "HSE06-D3(BJ)": -2.0, "rev-vdW-DF2": -1.79, "RPBE": -1.52}], "agreement": {"margin": 0.03, "all methods but RPBE": {"on_each_member's_sign": {"agree": 3, "disagree": 0}, "on_each_pair's_order": {"agree": 0, "disagree": 0, "too_close_to_tell": 3}}, "all methods": {"on_each_member's_sign": {"agree": 3, "disagree": 0}, "on_each_pair's_order": {"agree": 0, "disagree": 0, "too_close_to_tell": 3}}, "HSE06-D3(BJ) against r²SCAN+rVV10": {"on_each_member's_sign": {"agree": 3, "disagree": 0}, "on_each_pair's_order": {"agree": 0, "disagree": 0, "too_close_to_tell": 3}, "mean_difference": -0.0333, "mean_absolute_difference_as_percent_of_the_mean_size": 1.7, "mean_absolute_difference_in_changes_between_members_as_percent_of_their_mean_size": 60.0}, "rev-vdW-DF2 against r²SCAN+rVV10": {"on_each_member's_sign": {"agree": 3, "disagree": 0}, "on_each_pair's_order": {"agree": 1, "disagree": 0, "too_close_to_tell": 2}, "mean_difference": 0.153, "mean_absolute_difference_as_percent_of_the_mean_size": 7.8, "mean_absolute_difference_in_changes_between_members_as_percent_of_their_mean_size": 20.0}, "RPBE against r²SCAN+rVV10": {"on_each_member's_sign": {"agree": 3, "disagree": 0}, "on_each_pair's_order": {"agree": 1, "disagree": 0, "too_close_to_tell": 2}, "mean_difference": 0.387, "mean_absolute_difference_as_percent_of_the_mean_size": 19.6, "mean_absolute_difference_in_changes_between_members_as_percent_of_their_mean_size": 200.0}}}]}